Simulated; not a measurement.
{"formula": "Ba2AlH7", "space_group": "C2/c", "property": "elastic stiffness", "method": {"name": "r²SCAN, from the stresses under strains of about 1% with the atoms relaxed, at 0 K", "program": "dft", "known_error": "In our tests of r²SCAN on semiconductors and insulators without moments, the bulk modulus was typically 6% from the measured one (167 crystals), and the shear modulus 4%, mostly too high (57)."}, "notes": ["The constants are the independent ones, in Voigt's notation, with x along a and y in the plane of a and b.", "The first three moduli are a polycrystal's, as Hill's means of Reuss's and Voigt's bounds, and they give the sound speeds and the Debye temperature. The hydrostatic bulk modulus is a single crystal's, in the limit of zero pressure. The minimum conductivity is Cahill's estimate of what vibrations alone would carry in the same solid fully disordered, at high temperature, and isn't the crystal's.", "An elastically stable crystal can still have unstable vibrations.", "The remaining notes are on the crystal's structure and ground state.", "The gap in r²SCAN is typically 20 to 30% too narrow, by our tests."], "values": {"bulk_modulus_GPa": 34.4, "shear_modulus_GPa": 19.7, "young_modulus_GPa": 49.7, "poisson_ratio": 0.26, "elastically_stable": true, "elastic_constants_GPa": {"C11": 74.8, "C12": 17.0, "C13": 22.1, "C22": 52.1, "C23": 26.2, "C33": 54.0, "C44": 20.4, "C55": 24.1, "C66": 20.2, "C15": -3.0, "C25": -0.8, "C35": 6.8, "C46": 3.0}, "density_g_per_cm3": 3.64, "hydrostatic_bulk_modulus_GPa": 34.1, "bulk_modulus_bounds_GPa": [34.1, 34.6], "shear_modulus_bounds_GPa": [18.8, 20.6], "universal_anisotropy_index": 0.51, "bulk_over_shear_modulus": 1.74, "young_moduli_along_x_y_z_GPa": [63.6, 38.2, 35.7], "linear_compressibilities_along_x_y_z_per_TPa": [7.74, 11.7, 9.86], "longitudinal_sound_speed_km_per_s": 4.08, "transverse_sound_speed_km_per_s": 2.33, "mean_sound_speed_km_per_s": 2.59, "debye_temperature_K": 319, "minimum_lattice_thermal_conductivity_W_per_m_K": 0.83}, "structure": {"cell": {"a": 14.207, "b": 10.218, "c": 8.542, "beta": 114.83}, "sites": [["Ba", "8f", 0.0935, 0.1646, 0.0181], ["Ba", "8f", 0.1435, 0.4247, 0.4779], ["Al", "8f", 0.1759, 0.1441, 0.7006], ["H", "8f", 0.0572, 0.3965, 0.1252], ["H", "8f", 0.082, 0.0437, 0.717], ["H", "8f", 0.1008, 0.1518, 0.478], ["H", "8f", 0.1019, 0.2791, 0.7213], ["H", "8f", 0.2347, 0.2534, 0.3261], ["H", "8f", 0.2414, 0.0049, 0.6845], ["H", "8f", 0.2512, 0.3558, 0.0787]], "relaxed_in": "r²SCAN", "starting_structure": "a measured one, of the deuterated compound, from the Crystallography Open Database"}, "ground_state": {"method": "r²SCAN", "program": "dft", "energy_above_hull_meV_per_atom": 0, "magnetic_order": "none"}, "run_times": {"this_property": ["r²SCAN relaxation in a fixed cell for the elastic constants, 9 runs (40 atoms, 36 k-points): from 12 s (2 steps) to 29 s (4 steps) on 16 vCPUs (AMD EPYC), summing to 3.0 min."]}}